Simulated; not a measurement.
{"formula": "Ag2GaSbSe4", "space_group": "I-4", "property": "band gap under pressure", "method": {"name": "r²SCAN+rVV10, from cells of slightly less and more volume with the shape and atoms relaxed, at 0 K", "program": "dft", "known_error": "In our tests of r²SCAN on nine mostly stiff crystals without moments, the gap's dE/d ln V was on average 1.0 eV from the measured one and its dE/dP 7 meV per GPa, though a soft crystal's error per GPa can be many times that."}, "notes": ["The slopes leave out spin–orbit coupling, which can change them.", "The remaining notes are on the crystal's structure and ground state.", "r²SCAN+rVV10 puts Cu's and Ag's filled d levels too high, so such a compound's gap is typically 0.6 to 1.1 eV too narrow, and can close."], "caution": "Some of these results are doubtful; see the notes after them.", "structure": {"cell": {"a": 6.054, "c": 11.974}, "sites": [["Ag", "2a", 0, 0, 0], ["Ag", "2c", 0, 0.5, 0.25], ["Ga", "2b", 0, 0, 0.5], ["Sb", "2d", 0, 0.5, 0.75], ["Se", "8g", 0.2224, 0.2441, 0.3869]], "relaxed_in": "r²SCAN+rVV10", "starting_structure": "a calculated one from the Alexandria database"}, "values": {"gap_slope_with_pressure_meV_per_GPa": -5.9, "gap_slope_with_log_volume_eV": 0.31, "least_direct_gap_slope_with_log_volume_eV": 1.45, "hydrostatic_bulk_modulus_GPa": 52.9}, "ground_state": {"method": "r²SCAN+rVV10", "program": "dft", "energy_above_hull_meV_per_atom": 125, "band_gap_eV": 0.96, "band_gap_with_spin_orbit_eV": 0.91, "magnetic_order": "none"}, "notes_on_the_results": {"notes": ["With 2% less and more volume (steps of 0.02 in ln V), and the shape and atoms relaxed, the pressure changes by +1.11 and −1.01 GPa, which is a bulk modulus of 52.9 GPa. Each 1% of volume changes a by 0.38% and c by 0.24%.", "The r²SCAN+rVV10 gap changes by −6 meV when squeezed and by +6 meV when stretched, so dE/d ln V is 0.31 eV and dE/dP is −5.9 meV per GPa.", "The least direct gap changes by −29 meV when squeezed and by +29 meV when stretched, so its dE/d ln V is 1.45 eV and its dE/dP is −27.4 meV per GPa.", "A small strain leads to a lower energy, so the structure may be unstable, and these results are for it with its symmetry kept.", "A slope of under 1 eV in the volume is within the method's error, so even its sign is unsure."]}, "run_times": {"this_property": ["r²SCAN+rVV10 relaxation in a fixed cell, 5 runs (8 atoms, 200 k-points): from 10 s to 17 s (both of those: 3 steps) on 16 vCPUs (AMD EPYC), summing to 63 s.", "r²SCAN+rVV10 single point with band energies, 3 runs (8 atoms, 4×4×4 k-mesh): from 21 s to 23 s (both of those: bands at 47 k-points) on 4 vCPUs (AMD EPYC), summing to 66 s.", "Together these used 21 vCPU-minutes."]}}